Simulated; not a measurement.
{"formula": "C16H12BrNO3", "space_group": "P2_1", "property": "orbital make-up of the electronic states", "method": {"name": "r²SCAN+rVV10, with Löwdin's projections of the states", "program": "our DFT code", "known_error": "In our tests on 61 crystals, our DFT code and VASP agreed within 0.05 eV on a centre and 1 point on a share nine times in ten, but another choice of orbitals often changes a share by 10 to 60% of itself, and typically moves a centre by 0.1 eV, or by 0.3 for an early metal's d and 0.7 for a metal's p."}, "notes": ["Our DFT code projects the states on free atoms' orbitals, made orthogonal by Löwdin's method, and our own script averages over energy, so counts and shares are approximate.", "A shell's centre is the mean energy of the middle 80% of its filled states, over all its element's atoms, and its marks are the means around their 10% and 90% points. Its count includes its share of the bonds, so a formally empty shell has one too.", "Energies are from the valence-band top, and states are counted down to −12 eV. A shell may have gaps between its marks, so its centre is a mean and needn't be a level. Weight in a distant band can pull a mark far out, and the centre too.", "The shares of the highest filled and the lowest empty state are means over any states that are degenerate with them. Those within 0.3 eV can differ, since a flatter band nearby can outweigh that state.", "The rest of the states lies in shells that aren't named, such as most elements' outer s, or in no orbital, as between the atoms.", "These states are calculated without spin–orbit coupling, which would split Br 4p.", "The remaining notes are on the crystal's structure and ground state.", "In a crystal of molecules, the gap in r²SCAN+rVV10 was typically 35 to 45% narrower than by G₀W₀ in our tests."], "caution": "Some of these results are doubtful; see the notes after them.", "values": {"filled_shells": {"C 2p": {"electrons_per_atom": 2.7, "centre_eV": -4.56, "lower_mark_eV": -9.3, "upper_mark_eV": -0.6}, "H 1s": {"electrons_per_atom": 0.7, "centre_eV": -5.52, "lower_mark_eV": -9.7, "upper_mark_eV": -2.5}, "O 2p": {"electrons_per_atom": 4.5, "centre_eV": -3.59, "lower_mark_eV": -7.8, "upper_mark_eV": -0.6}, "N 2p": {"electrons_per_atom": 3.9, "centre_eV": -5.31, "lower_mark_eV": -10.5, "upper_mark_eV": -0.6}, "Br 4p": {"electrons_per_atom": 5.0, "centre_eV": -2.24, "lower_mark_eV": -5.4, "upper_mark_eV": -0.7}}, "shares_within_0.3_eV_of_the_valence_band_top_percent": {"C 2p": 73, "O 2p": 21, "N 2p": 2, "Br 4p": 2, "H 1s": 1, "the rest": 1}, "shares_within_0.3_eV_of_the_conduction_band_bottom_percent": {"C 2p": 71, "O 2p": 20, "H 1s": 3, "Br 4p": 2, "the rest": 5}, "shares_of_the_highest_filled_state_percent": {"C 2p": 68, "O 2p": 28, "Br 4p": 1, "N 2p": 1, "H 1s": 1, "the rest": 2}, "shares_of_the_lowest_empty_state_percent": {"C 2p": 70, "O 2p": 18, "H 1s": 3, "Br 4p": 3, "the rest": 5}}, "structure": {"cell": {"a": 7.905, "b": 6.116, "c": 14.145, "beta": 103.04}, "sites": [["C", "2a", -0.009, 0, 0.1526], ["C", "2a", 0.0449, 0.7157, 0.8774], ["C", "2a", 0.0759, 0.3365, 0.087], ["C", "2a", 0.1315, 0.6577, 0.6265], ["C", "2a", 0.1364, 0.3605, 0.814], ["C", "2a", 0.1483, 0.9047, 0.1452], ["C", "2a", 0.2583, 0.3153, 0.6642], ["C", "2a", 0.2338, 0.241, 0.0843], ["C", "2a", 0.2623, 0.4545, 0.7566], ["C", "2a", 0.2318, 0.6899, 0.383], ["C", "2a", 0.2704, 0.0245, 0.111], ["C", "2a", 0.3123, 0.8888, 0.4121], ["C", "2a", 0.3175, 0.5321, 0.3405], ["C", "2a", 0.4356, 0.2736, 0.6444], ["C", "2a", 0.5169, 0.0741, 0.6733], ["C", "2a", 0.5216, 0.4307, 0.6012], ["H", "2a", 0.0467, 0.503, 0.0636], ["H", "2a", 0.084, 0.4043, 0.5261], ["H", "2a", 0.1665, 0.7922, 0.8739], ["H", "2a", 0.1033, 0.6555, 0.3939], ["H", "2a", 0.196, 0.1586, 0.6711], ["H", "2a", 0.1762, 0.7376, 0.1688], ["H", "2a", 0.2465, 1.0111, 0.4464], ["H", "2a", 0.2551, 0.3763, 0.3186], ["H", "2a", 0.3916, 0.4593, 0.8039], ["H", "2a", 0.3906, 0.9489, 0.1041], ["H", "2a", 0.449, 0.9518, 0.7064], ["H", "2a", 0.4587, 0.5847, 0.5766], ["O", "2a", 0.0562, 0.8165, 0.5847], ["O", "2a", 0.1459, 0.1652, 0.8304], ["O", "2a", 0.2184, 0.6715, 0.7214], ["N", "2a", 0.1471, 0.4551, 0.5936], ["Br", "2a", 0.4084, 0.4157, 0.0486]], "relaxed_in": "r²SCAN+rVV10", "starting_structure": "a measured one from the Crystallography Open Database"}, "ground_state": {"method": "r²SCAN+rVV10", "program": "our DFT code", "energy_above_hull_meV_per_atom": 256, "magnetic_order": "none"}, "notes_on_the_results": {"notes": ["What a shell has below the lowest energy that is counted, as in the 2s bands of N, O and F, is left out, so its count can be short. That limit may run through a band here, so the marks and centres of N 2p may depend on it.", "The remaining notes are on the crystal's structure and ground state.", "Its volume ends 7% smaller than in the measured structure from which it began. The calculation leaves out thermal and zero-point expansion."]}, "run_times": {"this_property": ["Our DFT code, r²SCAN+rVV10 single point with density of states (66 atoms, 48 k-points, 288-point k-mesh for the density of states): 2.0 min on 16 vCPUs (AMD EPYC)."]}}